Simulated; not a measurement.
{"formula": "Ba4SrO5", "space_group": "I4/m", "property": "elastic stiffness", "method": {"name": "r²SCAN, from the stresses under strains of about 1% with the atoms relaxed, at 0 K", "program": "dft", "known_error": "In our tests of r²SCAN on semiconductors and insulators without moments, the bulk modulus was typically 6% from the measured one (167 crystals), and the shear modulus 4%, mostly too high (57)."}, "notes": ["The constants are the independent ones, in Voigt's notation, with x along a and y in the plane of a and b.", "The first three moduli are a polycrystal's, as Hill's means of Reuss's and Voigt's bounds, and they give the sound speeds and the Debye temperature. The hydrostatic bulk modulus is a single crystal's, in the limit of zero pressure. The minimum conductivity is Cahill's estimate of what vibrations alone would carry in the same solid fully disordered, at high temperature, and isn't the crystal's.", "An elastically stable crystal can still have unstable vibrations.", "The remaining notes are on the crystal's structure and ground state.", "The gap in r²SCAN is typically 20 to 30% too narrow, by our tests."], "structure": {"cell": {"a": 8.648, "c": 5.472}, "sites": [["Ba", "8h", 0.2024, 0.3985, 0], ["Sr", "2a", 0, 0, 0], ["O", "2b", 0, 0, 0.5], ["O", "8h", 0.0953, 0.7137, 0]], "relaxed_in": "r²SCAN", "starting_structure": "a calculated one from the Alexandria database"}, "values": {"bulk_modulus_GPa": 77.6, "shear_modulus_GPa": 39.7, "young_modulus_GPa": 102, "poisson_ratio": 0.28, "elastically_stable": true, "elastic_constants_GPa": {"C11": 134, "C12": 51.3, "C13": 47.9, "C33": 136, "C44": 36.8, "C66": 39.8, "C16": 2.9}, "density_g_per_cm3": 5.82, "hydrostatic_bulk_modulus_GPa": 77.6, "bulk_modulus_bounds_GPa": [77.6, 77.6], "shear_modulus_bounds_GPa": [39.6, 39.8], "universal_anisotropy_index": 0.03, "bulk_over_shear_modulus": 1.95, "young_moduli_along_x_y_z_GPa": [107, 107, 111], "linear_compressibilities_along_x_y_z_per_TPa": [4.28, 4.28, 4.34], "longitudinal_sound_speed_km_per_s": 4.74, "transverse_sound_speed_km_per_s": 2.61, "mean_sound_speed_km_per_s": 2.91, "debye_temperature_K": 317, "minimum_lattice_thermal_conductivity_W_per_m_K": 0.74}, "ground_state": {"method": "r²SCAN", "program": "dft", "energy_above_hull_meV_per_atom": 15, "magnetic_order": "none"}, "run_times": {"this_property": ["r²SCAN relaxation in a fixed cell for the elastic constants, 4 runs (10 atoms, 96 k-points): from 8 s to 14 s (both of those: 3 steps) on 16 vCPUs, summing to 40 s."]}}